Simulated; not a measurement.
{"material": "I-43d Y₂C₃(100) on Cmcm CaAg(001)", "family": "joints between two conductors", "design": {"substrate": "CaAg", "film": "Y2C3", "fit": 1}, "method": "One abrupt interface between two stoichiometric slabs in vacuum, at 0 K, with the film strained to the substrate. Indices are on the axes of each space group's standard setting. Each crystal was relaxed beforehand in r²SCAN+rVV10 in VASP. The learned potential PET-MAD ranked its faces and endings, and with D3 chose the arrangement, and but for magnetic metals and some other magnets set the film's thinning and inner displacements and each slab's far face, which DFT holds as they are. r²SCAN+rVV10 in our DFT code (PAW, 480 eV, dipole correction) relaxed up to 6 Å on each side of the interface, and the same atoms of each slab alone, for up to three pairs of endings. The values are those of the pair with the highest work of separation less the cost of its two cuts, which is the potential's less what the bare slabs gain in DFT.", "check_against_measurements": {"summary": "The works were compared with published values for 30 pairs. The 6 pairs of solid elements, whose values rest on estimated surface energies, were 0.27 J/m² off (root mean square), but the 24 of a metal on a carbide, nitride or boride, mostly measured as liquid drops and then raised by 28% (the median by which the solid metals' calculated surface energies exceed their liquids' measured surface tensions), were 1.3 J/m² too high on average, and their differences hardly beat predicting none (1.15 against 1.26 J/m²). The work functions of 41 faces, nearly all of elements, were 0.31 eV off, and 0.11 eV too low on average. Works between other compounds, and the distance, are unchecked. About a fifth of the library was added after this comparison: most of its magnets, ordered alloys and semimetals, every crystal of over 24 atoms, and those with Pr, Nd or a noble gas.", "properties": {"work of separation": {"bar": "missed, with an error in a change of 1.18 J/m², against a bar of 0.45 and 1.44 for predicting no change", "least_change_taken_as_resolved": "1.45 J/m²"}, "contact potential": {"bar": "missed, with an error in a change of 0.41 eV, against a bar of 0.30 and 0.82 for predicting no change", "least_change_taken_as_resolved": "0.45 eV"}}}, "warnings": ["Nothing tests how far the two crystals would react in time, or whether this interface could be grown. Other faces, endings or oxygen contents can give very different values."], "substrate": {"formula": "CaAg", "space_group": "Cmcm", "lattice_lengths_A": [3.979, 11.276, 4.695], "face": "(001)", "cells_in_the_ending": 1, "outer_planes_before_relaxing": "CaAg, CaAg at 2.3 Å", "on_the_relaxed_bare_face": "each element's outermost atom lies at a depth of 0.0 Å for Ca and 0.0 Å for Ag", "bare_work_function_eV": 3.15}, "film": {"formula": "Y2C3", "space_group": "I-43d", "lattice_lengths_A": [8.221, 8.221, 8.221], "face": "(100)", "cells_in_the_ending": 1, "outer_planes_before_relaxing": "Y₂C, Y₂C at 1.3 Å, C₄ at 1.7 Å, Y₂C at 2.1 Å", "on_the_relaxed_bare_face": "each element's outermost atom lies at a depth of 0.0 Å for C and 0.2 Å for Y", "note": "The lattice lengths are the unstrained crystal's, and the bare levels the strained film's.", "bare_work_function_eV": 2.81}, "fit": "1 cell of Y₂C₃(100) on 3 of CaAg(001), with [001] along [310], in 67.3 Å² and 90 atoms; the film is strained by +2.7% and −3.0% in the plane and +0.4% along its normal", "values": {"work_of_separation_J_per_m2": 1.63, "shortest_distance_across_A": 2.4, "contact_potential_eV": -0.35}, "standard_errors": {}, "definitions": {"work_of_separation_J_per_m2": "The energy to part the interface into two relaxed slabs, with the film still strained.", "shortest_distance_across_A": "The shortest distance between an atom of the substrate and one of the film.", "contact_potential_eV": "The film's work function less the substrate's, on the bare faces that join."}, "search": ["the learned potential PET-MAD, with D3's dispersion, relaxed 48 placings of 3 pairs of endings, and has a work of separation of 1.66 J/m² for this one", "CaAg ends, before relaxing and in one cell of its face, in CaAg, CaAg at 2.3 Å", "Y₂C₃ ends, before relaxing and in one cell of its face, in Y₂C, Y₂C at 1.3 Å, C₄ at 1.7 Å, Y₂C at 2.1 Å"], "other_endings": ["in the same DFT with Y₂C₃ ending in C₂, Y₂C at 0.4 Å, Y₂C at 1.7 Å, C₄ at 2.1 Å, which ranks 0.10 J/m² behind: contact potential −0.46 eV and work of separation 1.54 J/m², with a bare work function of 2.70 eV for Y₂C₃ and C–Ca nearest across (its joined cell's furthest atom, of Ag, moved 1.22 Å; less sure, for a rearranged joined cell)", "in the same DFT with Y₂C₃ ending in C₄, Y₂C at 0.4 Å, Y₂C at 1.7 Å, C₄ at 2.1 Å, which ranks 0.18 J/m² behind: contact potential +0.62 eV and work of separation 1.46 J/m², with a bare work function of 3.78 eV for Y₂C₃ and C–Ag nearest across (its joined cell's furthest atom, of Ca, moved 1.25 Å; less sure, for a rearranged joined cell)"], "bonding": "shortest distance across 2.40 Å (C–Ca, the film's atom first); contacts within 1.17 times their covalent radii and 0.7 Å of both atoms' shortest: C–Ca 4.5 per nm² at 2.40–2.77 Å, Y–Ag 7.4 per nm² at 2.95–3.21 Å, Y–Ca 1.5 per nm² at 3.48 Å", "structure": {"cell_A": [[5.969, 5.638, 0.0], [-5.969, 5.638, 0.0], [0.0, 0.0, 38.4]], "symbols": "Ca Ag Ca Ag Ca Ag Ca Ag Ca Ag Ca Ag Ca Ag Ca Ag Ca Ag Ca Ag Ca Ag Ca Ag Ca Ag Ca Ag Ca Ag C C C C C Y Y Y Y C C C C C C Y Y Y Y C C C C C C Y Y Y Y C C C C C C Y Y Y Y C C C C C C Y Y Y Y C C C C C C Y Y Y Y C", "substrate_atoms": 30, "positions_from_the_learned_potential_A": [[-0.0, 9.74, 7.64], [0.0, 6.56, 7.66], [1.99, 7.25, 9.9], [-3.98, 4.78, 9.89], [-0.0, 9.68, 12.2], [-0.0, 6.46, 12.2], [1.98, 7.34, 14.41], [-3.93, 4.8, 14.47], [-0.1, 9.7, 16.55], [0.39, 6.56, 16.9], [1.99, 4.1, 7.64], [-3.98, 6.56, 7.66], [-1.99, 7.25, 9.9], [3.98, 4.78, 9.89], [1.99, 4.04, 12.2], [-3.98, 6.46, 12.2], [-1.98, 7.21, 14.56], [3.71, 4.76, 14.56], [2.0, 3.68, 17.6], [-3.97, 6.29, 16.87], [-1.99, 4.1, 7.64], [3.98, 6.56, 7.66], [0.0, 1.61, 9.9], [-0.0, 4.78, 9.89], [-1.99, 4.04, 12.2], [3.98, 6.46, 12.2], [-0.05, 1.59, 14.58], [0.28, 4.79, 14.62], [-1.77, 4.18, 16.7], [3.41, 6.39, 16.85], [-2.51, 5.15, 30.42], [4.28, 4.36, 30.42], [-3.61, 5.67, 30.76], [-0.58, 9.48, 30.76], [3.87, 7.56, 30.37], [1.75, 8.94, 30.2], [0.03, 0.57, 30.21], [-0.71, 4.06, 29.08], [2.48, 5.45, 29.09], [3.86, 7.59, 29.07], [0.79, 7.32, 28.4], [0.98, 2.19, 28.4], [0.07, 6.32, 28.85], [1.7, 3.19, 28.85], [0.89, 10.39, 28.29], [-1.09, 8.96, 28.17], [-3.09, 6.19, 28.18], [-0.63, 1.09, 26.96], [2.41, 8.42, 26.97], [0.9, 10.41, 26.94], [3.62, 4.92, 26.9], [-1.85, 4.59, 26.89], [2.71, 5.86, 26.56], [-0.93, 3.66, 26.55], [-2.09, 7.58, 26.21], [1.74, 3.37, 26.18], [0.03, 6.14, 26.19], [-0.58, 9.56, 24.93], [-3.61, 5.59, 24.94], [-2.11, 7.59, 24.88], [0.61, 1.69, 24.45], [1.16, 7.81, 24.49], [-0.34, 0.76, 24.53], [2.08, 8.77, 24.53], [0.88, 4.75, 24.13], [-1.17, 3.32, 24.08], [2.95, 6.17, 24.1], [-0.55, 6.71, 22.92], [2.34, 2.74, 22.91], [0.83, 4.67, 22.77], [-2.38, 5.09, 22.31], [4.15, 4.4, 22.43], [-3.43, 5.9, 22.44], [-0.67, 9.33, 22.5], [3.81, 7.54, 22.02], [1.75, 9.01, 22.11], [-0.04, 0.5, 22.1], [-0.71, 3.94, 20.91], [2.5, 5.49, 20.98], [4.05, 7.39, 20.68], [0.6, 7.08, 20.5], [1.26, 2.58, 19.98], [-0.6, 6.56, 20.27], [2.51, 3.04, 20.11], [-5.0, 4.73, 20.03], [-1.1, 8.97, 20.13], [-3.03, 6.22, 19.98], [-0.42, 1.17, 18.89], [2.14, 8.21, 18.97], [0.75, 10.22, 18.71]], "relaxed_positions_A": [[-0.0, 9.74, 7.64], [0.0, 6.56, 7.66], [1.99, 7.25, 9.9], [-3.98, 4.78, 9.89], [0.0, 9.68, 12.2], [0.0, 6.46, 12.2], [2.01, 7.39, 14.46], [-3.91, 4.83, 14.46], [-0.12, 9.74, 16.49], [0.4, 6.55, 16.91], [1.99, 4.1, 7.64], [-3.98, 6.56, 7.66], [-1.99, 7.25, 9.9], [3.98, 4.78, 9.89], [1.99, 4.04, 12.2], [-3.98, 6.46, 12.2], [-1.99, 7.21, 14.59], [3.67, 4.8, 14.55], [2.01, 3.63, 17.67], [-3.97, 6.22, 16.9], [-1.99, 4.1, 7.64], [3.98, 6.56, 7.66], [0.0, 1.61, 9.9], [-0.0, 4.78, 9.89], [-1.99, 4.04, 12.2], [3.98, 6.46, 12.2], [-0.02, 1.6, 14.61], [0.36, 4.83, 14.62], [-1.7, 4.2, 16.68], [3.34, 6.32, 16.92], [-2.51, 5.2, 30.41], [4.28, 4.41, 30.4], [-3.61, 5.72, 30.74], [-0.59, 9.53, 30.74], [3.87, 7.62, 30.35], [1.74, 8.99, 30.19], [0.03, 0.62, 30.19], [-0.71, 4.11, 29.06], [2.48, 5.5, 29.07], [3.85, 7.64, 29.05], [0.79, 7.37, 28.39], [0.98, 2.24, 28.38], [0.07, 6.37, 28.83], [1.69, 3.24, 28.83], [0.89, 10.44, 28.27], [-1.1, 9.01, 28.16], [-3.1, 6.25, 28.16], [-0.63, 1.14, 26.94], [2.4, 8.47, 26.95], [0.9, 10.46, 26.92], [3.62, 4.97, 26.88], [-1.85, 4.64, 26.88], [2.71, 5.91, 26.54], [-0.94, 3.71, 26.54], [-2.09, 7.63, 26.2], [1.73, 3.42, 26.16], [0.03, 6.2, 26.17], [-0.58, 9.61, 24.91], [-3.62, 5.64, 24.92], [-2.11, 7.64, 24.86], [0.61, 1.74, 24.43], [1.16, 7.86, 24.47], [-0.34, 0.81, 24.51], [2.07, 8.82, 24.51], [0.89, 4.79, 24.1], [-1.19, 3.4, 24.07], [2.96, 6.21, 24.1], [-0.57, 6.74, 22.91], [2.35, 2.85, 22.83], [0.86, 4.76, 22.74], [-2.38, 5.15, 22.45], [4.15, 4.48, 22.48], [-3.5, 5.88, 22.42], [-0.67, 9.41, 22.47], [3.87, 7.63, 22.04], [1.76, 9.03, 22.07], [0.01, 0.59, 22.05], [-0.69, 3.94, 20.88], [2.47, 5.62, 20.92], [3.93, 7.54, 20.66], [0.57, 7.2, 20.51], [1.22, 2.53, 20.09], [-0.6, 6.63, 20.27], [2.48, 3.03, 20.21], [-5.04, 4.8, 19.97], [-1.15, 9.08, 20.11], [-3.02, 6.22, 19.97], [-0.47, 1.2, 18.86], [2.11, 8.28, 18.91], [0.78, 10.34, 18.63]], "largest_force_eV_per_A": 0.067}, "run_times": ["structure search with the learned potential PET-MAD and D3 (90 atoms): 330 s on 16 vCPUs (AMD EPYC).", "r²SCAN+rVV10 relaxation of a slab in our DFT code, 5 runs (60 to 90 atoms): 172 to 358 s each on 16 vCPUs (AMD EPYC, Intel Xeon).", "r²SCAN+rVV10 single point of a slab in our DFT code, 5 runs (60 to 90 atoms): 41 to 144 s each on 16 vCPUs (AMD EPYC, Intel Xeon).", "r²SCAN+rVV10 relaxation of a slab in our DFT code, 3 runs (30 to 90 atoms): 56 to 1,275 s each on 16 vCPUs (AMD EPYC, Intel Xeon).", "r²SCAN+rVV10 single point of a slab in our DFT code, 2 runs (30 to 90 atoms): 89 to 312 s each on 16 vCPUs (AMD EPYC)."]}